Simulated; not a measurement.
{"formula": "Na7O2I3", "space_group": "Cmmm", "property": "spin–orbit splittings at the band edges", "method": {"name": "r²SCAN with spin–orbit coupling", "program": "dft", "known_error": "In our tests on 11 semiconductors with no atom heavier than tellurium, r²SCAN's split-off energies were typically 5% under the measured ones (in Carrier and Wei, arXiv:cond-mat/0403409), while its gaps are usually too narrow, and its spin splittings have had only one test against measurement (Sakano et al., arXiv:1205.3005)."}, "notes": ["The bands, and so the gap, were made self-consistent with spin–orbit coupling, with no atom moved.", "The crystal has an inversion, which with time reversal keeps every level twofold, so no band's spins are split.", "The remaining notes are on the crystal's structure and ground state.", "The gap in r²SCAN+rVV10 is typically 20 to 30% too narrow, by our tests."], "caution": "The crystal's structure or ground state is in some doubt; see the notes after the results.", "structure": {"cell": {"a": 4.616, "b": 26.445, "c": 4.572}, "sites": [["Na", "2a", 0, 0, 0], ["Na", "4i", 0, 0.1729, 0], ["Na", "4i", 0, 0.4113, 0], ["Na", "4j", 0, 0.0888, 0.5], ["O", "4i", 0, 0.0879, 0], ["I", "2c", 0.5, 0, 0.5], ["I", "4j", 0, 0.3188, 0.5]], "relaxed_in": "r²SCAN+rVV10", "starting_structure": "a calculated one from the Alexandria database"}, "values": {"r²SCAN_gap_without_the_coupling_eV": 2.69, "r²SCAN_gap_with_the_coupling_eV": 2.67, "valence_top_at": "Γ", "conduction_bottom_at": "Γ", "valence_spin_splitting_meV": 0, "valence_spin_splitting_coefficient_α_eV_Å": 0, "conduction_spin_splitting_meV": 0, "conduction_spin_splitting_coefficient_α_eV_Å": 0}, "ground_state": {"method": "r²SCAN+rVV10", "program": "dft", "energy_above_hull_meV_per_atom": 24, "magnetic_order": "none"}, "notes_on_the_results": {"notes": ["Without the coupling, neither edge is a threefold level that lies clear of the other bands, so no split-off energy is given.", "The remaining notes are on the crystal's structure and ground state.", "Another structure of this formula, one from OQMD in space group I4/mmm, lies 24 meV per atom below the crystal."]}, "run_times": {"this_property": ["r²SCAN single point, 2 runs (12 atoms): 9 s (30 k-points) and 17 s (128 k-points) on 4 vCPUs (Intel Xeon).", "r²SCAN single point with band energies (12 atoms, 30 k-points, bands at 84 k-points): 13 s on 16 vCPUs (Intel Xeon).", "r²SCAN single point with band energies (12 atoms, 30 k-points, bands at 20 k-points): 14 s on 4 vCPUs (Intel Xeon).", "r²SCAN+SOC single point with band energies (12 atoms, 30 k-points, with a search for the band edges over many further k-points): 10 s on 16 vCPUs (Intel Xeon).", "Together these used 8.8 vCPU-minutes."]}}